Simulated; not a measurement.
{"formula": "CaIn2Se4", "space_group": "Cmcm", "property": "electric field gradients and quadrupole couplings", "method": {"name": "r²SCAN+rVV10", "program": "dft", "known_error": "In our tests on 74 crystals, 83 quadrupole couplings of various elements lay typically 10% from the measured ones, and within 25% four times in five, though small ones can be far off."}, "notes": ["The gradients are for atoms at rest. Vzz is the tensor's principal value of largest size. A coupling is the size of eQVzz/h, for the isotope's tabulated quadrupole moment Q (Stone, IAEA, INDC(NDS)-0833, 2021). A site's number counts its element's sites in the structure's order.", "Spin–orbit coupling is left out, which can move the gradients at and beside In. In our tests it moved some heavy elements' by next to nothing, and Bi's in Bi₂Se₃ by over half."], "caution": "Some of these results are doubtful; see the notes after them.", "structure": {"cell": {"a": 4.023, "b": 13.248, "c": 12.947}, "sites": [["Ca", "4c", 0, 0.1056, 0.25], ["In", "8f", 0, 0.3616, 0.0682], ["Se", "4a", 0, 0, 0], ["Se", "4c", 0, 0.4504, 0.25], ["Se", "8f", 0, 0.2783, 0.6175]], "relaxed_in": "r²SCAN+rVV10", "starting_structure": "a calculated one from the Alexandria database"}, "values": {"sites": {"Ca": {"Vzz_1e21_V_per_m2": 2.16, "asymmetry": 0.48, "isotope": "43Ca", "quadrupole_coupling_size_MHz": 2.13, "highest_NQR_line_MHz": 0.445}, "In": {"Vzz_1e21_V_per_m2": -12.0, "asymmetry": 0.04, "Vzz_axis": "towards a neighbouring Se", "isotope": "115In", "quadrupole_coupling_size_MHz": 224, "highest_NQR_line_MHz": 37.3}, "Se1": {"Vzz_1e21_V_per_m2": -21.4, "asymmetry": 0.06}, "Se2": {"Vzz_1e21_V_per_m2": 24.5, "asymmetry": 0.94}, "Se3": {"Vzz_1e21_V_per_m2": 9.9, "asymmetry": 0.4}}}, "ground_state": {"method": "r²SCAN+rVV10", "program": "dft", "energy_above_hull_meV_per_atom": 34, "magnetic_order": "none"}, "notes_on_the_results": {"notes": ["Among the atoms of In, Vzz lies along 2 different directions.", "By Löwdin's projections, In's p orbital along the axis of Vzz holds 0.57 electrons, and the two across it 0.51 each on average. These counts move charge from anions to cations, so they compare only between sites with like neighbours, and to about 0.03 electron. In our tests an imbalance of under 0.2 electron followed the gradient poorly.", "Where the asymmetry is near 1, Vzz's sign and axis say little.", "The remaining notes are on the crystal's structure and ground state.", "Another structure of this formula, one built by analogy with a form of CaAl₂Se₄, in space group Cccm, lies 10 meV per atom below the crystal.", "At its size, the gap in r²SCAN+rVV10 is typically 20 to 40% too narrow, by our tests, and can be under half the real one."]}, "run_times": {"this_property": ["r²SCAN+rVV10 single point with electric field gradients (14 atoms, 108 k-points): 23 s on 4 vCPUs (AMD EPYC).", "r²SCAN+rVV10 single point (14 atoms, 108 k-points): 34 s on 4 vCPUs (AMD EPYC).", "Together these used 3.8 vCPU-minutes."]}}